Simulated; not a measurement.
{"formula": "Cu2Zn", "space_group": "I4_1/amd", "property": "optical response and colour of a metal", "method": {"name": "r²SCAN", "program": "dft", "known_error": "In our tests on 21 metals, its reflectance near 633 nm missed the measured one by 4 percentage points in the median, but by 19 to 28 in copper, TiN and AuAl₂, and in an earlier test by 38 in VN."}, "notes": ["The spectrum is that of independent particles, without local fields or spin–orbit coupling. The free electrons' damping isn't calculated, but taken as 0.1 eV. The transitions between bands are smeared by 0.1 eV, and their lifetimes, which would smooth peaks and dips, are left out.", "A reflectance is a flat surface's at normal incidence, and the colour is that of its mirror reflection in daylight. They and ε are means over polarisations. The film is free-standing and has that mean ε, and the sunlight is AM1.5G. The sphere is far smaller than the wavelength, and a value for a range is a mean over photon energy. The dip is the lowest clear local minimum from 390 to 750 nm, and its place is only rough.", "r²SCAN puts the filled d bands of Cu too high, so any transitions from them begin too low, in a true metal by some tenths of an eV.", "The lowest plasmon is taken as the first energy at which ε₁ rises through zero with an ε₂ under 2, or under 5 if that zero is sharp. The strongest peak of energy loss can lie far higher. Over 8 eV ε₁ often grazes zero, so the plasmon can be many eV wide, and another zero could have counted. Its energy hasn't been tested against measurement."], "structure": {"origin_choice": 2, "cell": {"a": 3.636, "c": 21.963}, "sites": [["Cu", "8e", 0, 0.25, 0.1255], ["Cu", "8e", 0, 0.25, 0.2922], ["Zn", "8e", 0, 0.25, 0.7934]], "relaxed_in": "r²SCAN", "starting_structure": "a calculated one from the Alexandria database"}, "values": {"unscreened_plasma_energy_of_free_electrons_eV": 8.91, "least_unscreened_plasma_energy_over_polarisations_eV": 8.56, "polarisation_of_plasmon_and_onset": "none, as they are those of the mean ε", "lowest_plasmon_eV": 10.95, "interband_onset_eV": null, "reflectance_percent": {"450 nm": 44, "550 nm": 77, "633 nm": 92, "650 nm": 93}, "permittivity_at_633_nm": {"ε1": -16, "ε2": 2.9}, "dip_in_reflectance": {"wavelength_nm": 450, "reflectance_percent": 44}, "interband_ε2": {"0.5 eV": 52, "0.75 eV": 13, "1 eV": 6.1, "1.25 eV": 3.8, "1.5 eV": 3.2, "2 eV": 1.9, "3 eV": 10, "5 eV": 5.6}, "plasmonic_quality_−ε1/ε2_at_633_nm": 5.5, "colour_CIELAB": {"L*": 90, "a*": 5, "b*": 28, "C*": 28}, "sunlight_absorbed_by_an_opaque_piece_percent": 17, "daylight_through_a_10_nm_film_percent": 54, "width_of_hyperbolic_range_eV": 0.0, "absorption_of_a_small_sphere_in_water_um2_per_um3": {"400 to 700 nm": 27, "700 to 1350 nm": 0.7}, "mean_interband_ε2_from_800_to_2500_nm": 11}, "ground_state": {"method": "r²SCAN", "program": "dft", "energy_above_hull_meV_per_atom": 3, "magnetic_order": "none"}, "notes_on_the_results": {"notes": ["The free electrons' plasma energy is 8.91 eV (9.1 across c and 8.6 along c). With the transitions between bands, the lowest plasmon lies at 10.95 eV, where the mean ε₁ rises through zero and ε₂, with the free electrons' part, is 1.7.", "Up to 8 eV, the mean ε₂ of the transitions between bands has a local peak of 10 at 3.1 eV. It is already over 1 at 0.3 eV, the lowest energy that is looked at, so no onset is given. A clear window, in which it stays under 1 just above the plasmon, is looked for only where the plasmon lies under 5 eV.", "Between 0.5 and 5 eV, a small sphere of it in water absorbs with its most prominent peak at 2.43 eV, where its cross-section for each volume is 47 μm² per μm³ and ε is −5.0 + 5.0i for the polarisation that absorbs most. By 5 eV that cross-section has risen further, to 94. The sphere's plasmon needs ε₁ near −3.5 and a small ε₂."]}, "run_times": {"this_property": ["r²SCAN single point with independent-particle optics (12 atoms, 400 k-points, 100-point k-mesh for the optics, 151 bands, k·p interpolation between the k-points): 75 s on 4 vCPUs (Intel Xeon)."]}}